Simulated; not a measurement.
{"formula": "FePd", "space_group": "P4/mmm", "property": "dilute substitutional solute", "of": {"solute": "Ge"}, "method": {"name": "r²SCAN supercell, relaxed in a fixed cell and corrected for its strain", "program": "dft", "known_error": "In pure non-magnetic metals, plain r²SCAN missed 22 measured heats of solution by 0.13 eV on average and up to 0.5, 32 changes of volume by 0.6 Å³ and up to 3.8, with transition metals' the worst, and 18 bindings with a vacancy by 0.07 eV and up to 0.2, and all three heats at saturation were 0.3 to 0.7 eV too high; no compound was checked; no magnet was checked in this functional."}, "notes": ["One atom of Ge took the place of one of Fe or Pd in a ferromagnetic supercell of 64 atoms that repeats every 10.7 Å, and the atoms were relaxed in the fixed cell. Each of two unlike sites was calculated.", "No site between the atoms was calculated. Each relaxation kept its starting symmetry, so a lower form with less would have been missed. Zero-point motion and the entropy of vibrations are left out.", "The remaining notes are on the crystal's structure and ground state.", "r²SCAN puts the magnetic metals Cr, Fe and Co too low in energy beside many of their compounds, so one that has been made can seem unstable, most of all where that element is among its competing phases.", "r²SCAN can give a metal moments that are too large, or that the real one lacks, and can choose the wrong order."], "structure": {"cell": {"a": 2.706, "c": 3.738}, "sites": [["Fe", "1a", 0, 0, 0], ["Pd", "1d", 0.5, 0.5, 0.5]], "relaxed_in": "r²SCAN", "starting_structure": "a calculated one from the Materials Project"}, "values": {"replaces": "Fe", "heat_of_solution_from_its_element_eV": -0.6, "chemical_potential_of_the_replaced_atom_for_that_heat_from_its_element_eV": -0.02, "heat_of_solution_at_saturation_eV": 0.5, "change_of_volume_Å3_per_solute_atom": 2.4}, "ground_state": {"method": "r²SCAN", "program": "dft", "energy_above_hull_meV_per_atom": 7, "magnetic_order": "ferromagnetic"}, "notes_on_the_results": {"notes": ["Its heat of solution on Fe is −0.60 eV, counted from Ge (space group Fd-3m), so dissolving it gives off heat. That is for the growth of the host that favours the solute most, with a chemical potential, counted from the element at 0 K, of −0.02 eV for Fe, in equilibrium with solid FePd₂ from Alexandria. It would be −0.09 eV on Pd, in the growth that favours each. At saturation the heat on Fe is 0.50 eV, with chemical potentials, counted from the elements at 0 K, of −1.10 eV for Ge and −0.02 eV for Fe, in equilibrium with solid Fe₃Pd from our own calculations and solid Pd₂Ge from the Materials Project. The higher that is, the less dissolves.", "Relaxing moves the nearest atoms: 8 Pd by 0.05 Å inwards on average; 4 Fe by 0.15 Å outwards on average. By the cell's stress and the host's bulk modulus, each atom of Ge would swell the crystal by 2.4 Å³, or 18% of a mean atom's volume. The Ge has next to no moment. It changes the crystal's net moment by −3.61 μB."]}, "run_times": {"this_property": ["Choice of a supercell: 4 s on 16 vCPUs (AMD EPYC).", "r²SCAN single point, 3 runs (2 atoms, 6,144 k-points, spin-polarised): 15 to 19 s each on 4 vCPUs (AMD EPYC), summing to 51 s.", "r²SCAN single point, 2 runs (64 atoms, 192 k-points, spin-polarised): 3.5 to 4.0 min each on 16 vCPUs (AMD EPYC).", "r²SCAN relaxation in a fixed cell, 4 runs (64 atoms, 16 k-points, spin-polarised): from 56 s (5 steps) to 94 s (6 steps) on 16 vCPUs (AMD EPYC), summing to 4.7 min.", "Together these used 3.3 vCPU-hours.", "Its runs, timed or not, include those on the perfect crystal, but not any shared ones behind its elements' energies and its competing phases."]}}